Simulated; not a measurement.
{"formula": "Sc5Ti3N8", "space_group": "R-3m", "property": "phonon spectrum", "method": {"name": "harmonic phonons by finite displacements in r²SCAN", "program": "The DFT code for the forces and phonopy 4.13 for the interpolation, with our own scripts for the force constants and sums", "known_error": "In our tests on crystals that r²SCAN makes metals without moments, the entropy at 298 K was typically 2% from the measured one and at worst 13% too low (13 crystals), the highest optical frequency at Γ, without any longitudinal shift, typically 4% and at worst 14% (14), and the zone's boundary wasn't tested."}, "notes": ["The force constants are from frozen waves at 4 distinct wavevectors, on a superlattice that is at least 12 Å across.", "The electrons are smeared by 0.15 eV, which weakens any anomaly that comes from the Fermi surface.", "The sums over the modes are given whether or not the crystal survives to each temperature, and leave out anharmonicity, thermal expansion and the electrons' part.", "The k-points can move a metal's low modes far: in our tests a denser mesh raised one by half in one metal, and made a large imaginary one real in another.", "An instability that the Fermi surface causes between the calculated wavevectors could be missed, as could a weak one to a uniform strain.", "The Debye temperature is that of a Debye spectrum with the same mean frequency, and can lie far from the usual one, which rests on the sound waves.", "The dispersion's lines are in the reciprocal axes of the conventional cell, and run from Γ up to the wave that doubles the primitive cell. A point with * is interpolated, which is least sure for the lowest branches, and can make a real mode imaginary.", "Wavevectors q are in the reciprocal axes of the conventional cell."], "structure": {"cell": {"a": 6.193, "c": 15.229}, "sites": [["Sc", "3a", 0, 0, 0], ["Sc", "3b", 0, 0, 0.5], ["Sc", "9d", 0.5, 0, 0.5], ["Ti", "9e", 0.5, 0, 0], ["N", "6c", 0, 0, 0.2545], ["N", "18h", 0.1632, 0.8368, 0.5868]], "relaxed_in": "r²SCAN", "starting_structure": "a calculated one from the Alexandria database"}, "values": {"has_imaginary_modes": false, "highest_frequency_cm-1": 686, "optical_frequencies_at_gamma_cm-1": [196, 196, 207, 207, 208, 226, 237, 237, 278, 278, 278, 281, 281, 282, 337, 344, 344, 424, 448, 448, 448, 461, 467, 467, 468, 468, 469, 473, 473, 485, 487, 487, 493, 508, 508, 513, 549, 549, 565, 565, 569, 613, 613, 626, 686], "frequencies_at_zone_boundary_cm-1": {"q = (0, 1/2, 1)": [157, 175, 189, 193, 201, 209, 210, 214, 225, 235, 263, 277, 279, 281, 284, 294, 303, 324, 325, 327, 344, 369, 375, 377, 445, 449, 451, 452, 455, 463, 465, 467, 475, 486, 494, 498, 506, 512, 519, 542, 551, 553, 554, 556, 561, 568, 602, 640], "q = (0, 0, 3/2)": [160, 160, 180, 180, 220, 220, 232, 249, 249, 258, 265, 265, 275, 277, 277, 279, 300, 301, 333, 373, 373, 381, 384, 384, 449, 449, 461, 464, 472, 472, 477, 477, 489, 489, 492, 518, 519, 531, 531, 537, 537, 541, 559, 559, 567, 567, 616, 628], "q = (1/2, 0, 1/2)": [161, 165, 170, 170, 221, 222, 228, 238, 247, 253, 258, 259, 267, 282, 288, 293, 303, 305, 345, 360, 370, 372, 379, 386, 455, 456, 456, 463, 463, 466, 469, 470, 489, 494, 502, 504, 513, 519, 535, 537, 540, 546, 561, 565, 571, 571, 619, 623]}, "dispersion_cm-1": {"(ζ, 0, 0)": {"ζ = 0": [0, 0, 0, 196, 196, 207, 207, 208, 226, 237, 237, 278, 278, 278, 281, 281, 282, 337, 344, 344, 424, 448, 448, 448, 461, 467, 467, 468, 468, 469, 473, 473, 485, 487, 487, 493, 508, 508, 513, 549, 549, 565, 565, 569, 613, 613, 626, 686], "ζ = 3/4*": [140, 141, 191, 196, 207, 219, 223, 234, 238, 243, 259, 262, 264, 272, 276, 291, 311, 327, 342, 354, 359, 371, 396, 398, 444, 454, 455, 462, 466, 468, 474, 475, 483, 486, 497, 504, 511, 525, 527, 542, 547, 554, 558, 562, 568, 572, 601, 642], "ζ = 3/2": [157, 175, 189, 193, 201, 209, 210, 214, 225, 235, 263, 277, 279, 281, 284, 294, 303, 324, 325, 327, 344, 369, 375, 377, 445, 449, 451, 452, 455, 463, 465, 467, 475, 486, 494, 498, 506, 512, 519, 542, 551, 553, 554, 556, 561, 568, 602, 640]}, "(ζ, ζ, 0)": {"ζ = 0": [0, 0, 0, 196, 196, 207, 207, 208, 226, 237, 237, 278, 278, 278, 281, 281, 282, 337, 344, 344, 424, 448, 448, 448, 461, 467, 467, 468, 468, 469, 473, 473, 485, 487, 487, 493, 508, 508, 513, 549, 549, 565, 565, 569, 613, 613, 626, 686], "ζ = 1/3*": [154, 178, 186, 194, 202, 209, 220, 240, 240, 248, 252, 257, 269, 276, 301, 308, 310, 320, 328, 338, 360, 362, 363, 374, 444, 447, 451, 455, 457, 468, 473, 477, 483, 493, 498, 506, 507, 512, 523, 543, 544, 548, 554, 557, 560, 567, 619, 622], "ζ = 1/2": [157, 175, 189, 193, 201, 209, 210, 214, 225, 235, 263, 277, 279, 281, 284, 294, 303, 324, 325, 327, 344, 369, 375, 377, 445, 449, 451, 452, 455, 463, 465, 467, 475, 486, 494, 498, 506, 512, 519, 542, 551, 553, 554, 556, 561, 568, 602, 640]}, "(0, 0, ζ)": {"ζ = 0": [0, 0, 0, 196, 196, 207, 207, 208, 226, 237, 237, 278, 278, 278, 281, 281, 282, 337, 344, 344, 424, 448, 448, 448, 461, 467, 467, 468, 468, 469, 473, 473, 485, 487, 487, 493, 508, 508, 513, 549, 549, 565, 565, 569, 613, 613, 626, 686], "ζ = 3/4*": [97, 97, 152, 203, 203, 208, 208, 217, 238, 238, 244, 270, 274, 274, 282, 282, 298, 325, 347, 347, 394, 419, 427, 427, 457, 457, 461, 467, 472, 472, 475, 475, 486, 486, 486, 495, 512, 512, 518, 546, 546, 563, 563, 580, 593, 593, 596, 667], "ζ = 3/2": [160, 160, 180, 180, 220, 220, 232, 249, 249, 258, 265, 265, 275, 277, 277, 279, 300, 301, 333, 373, 373, 381, 384, 384, 449, 449, 461, 464, 472, 472, 477, 477, 489, 489, 492, 518, 519, 531, 531, 537, 537, 541, 559, 559, 567, 567, 616, 628]}}, "density_of_states": {"bin_width_cm-1": 40, "percent_of_modes": [0, 0, 1, 2, 6, 9, 11, 7, 7, 5, 2, 17, 12, 10, 7, 3, 1, 0]}, "mean_frequency_cm-1": 393, "mean_frequency_by_element_cm-1": {"Sc": 298, "Ti": 251, "N": 505}, "debye_temperature_of_the_mean_frequency_K": 753, "widest_gap_cm-1": 0, "zero_point_energy_meV_per_atom": 73.0, "vibrational_free_energy_meV_per_atom": {"50 K": 73, "100 K": 73, "200 K": 67, "298 K": 56, "600 K": -15, "1000 K": -163}, "vibrational_entropy_J_per_K_mol_atoms": {"50 K": 0.2, "100 K": 1.9, "200 K": 8.1, "298 K": 14.6, "600 K": 29.3, "1000 K": 41.4}, "isochoric_heat_capacity_J_per_K_mol_atoms": {"50 K": 0.8, "100 K": 4.9, "200 K": 13.6, "298 K": 18.4, "600 K": 23.0, "1000 K": 24.2}, "isochoric_specific_heat_at_298_K_J_per_g_K": 0.613, "mean_on_site_force_constant_N_per_m": {"Sc": 254, "Ti": 197, "N": 215}, "rms_displacement_along_one_axis_at_298_K_Å": {"Sc": 0.053, "Ti": 0.059, "N": 0.059}, "rms_displacement_along_one_axis_at_0_K_Å": {"Sc": 0.037, "Ti": 0.039, "N": 0.05}, "rms_displacement_by_axis_at_298_K_Å": {"Sc": {"c": 0.054, "perpendicular to c": 0.052}, "Ti": {"c": 0.056, "perpendicular to c": 0.061}, "N": {"c": 0.059, "perpendicular to c": 0.059}}}, "ground_state": {"method": "r²SCAN", "program": "dft", "energy_above_hull_meV_per_atom": 4, "magnetic_order": "none"}, "notes_on_the_results": {"notes": ["The zone's boundary is listed only where a wave doubles the cell. The softest mode there has 77% of its kinetic energy on Ti and 21% on Sc. Ti moves furthest.", "The spectrum has no gap wider than 6 cm⁻¹."]}, "run_times": {"this_property": ["r²SCAN single point, 13 runs: from 33 s (16 atoms, 8×8×8 k-mesh) to 10 min (32 atoms, 256 k-points) on 4 vCPUs, summing to 58 min.", "r²SCAN single point, 40 runs: from 35 s (16 atoms, 8×8×8 k-mesh) to 3.0 min (32 atoms, 256 k-points) on 16 vCPUs, summing to 66 min.", "r²SCAN single point (32 atoms, 256 k-points): 6 s on one H100 GPU.", "phonopy, phonon spectrum and thermal properties from given force constants (16 atoms): 2 s on 4 vCPUs (Intel Xeon).", "phonopy, phonon density of states from given force constants (16 atoms): 2 s on 4 vCPUs (AMD EPYC).", "phonopy, phonon dispersion from given force constants (16 atoms): 2 s on 4 vCPUs (Intel Xeon).", "Together these used 21 vCPU-hours and 6 s of an H100."]}}